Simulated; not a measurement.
{"formula": "Li3VS4", "space_group": "P-43m", "property": "band gap", "method": {"name": "HSE06, without phonons or spin–orbit coupling, but for the values that name the coupling", "program": "dft", "known_error": "We have no test on such crystals, and in our tests on other compounds of early transition metals HSE06 was usually wider than the measured gap, mostly an edge of absorption, by 0.4 to 1.0 eV."}, "values": {"band_gap_eV": 2.98, "gap_type": "indirect", "valence_top_at": "M", "conduction_bottom_at": "Γ", "least_direct_gap_eV": 3.26, "least_direct_gap_at": "M", "band_gap_with_spin_orbit_eV": 2.98}, "structure": {"cell": {"a": 5.87}, "sites": [["Li", "3c", 0, 0.5, 0.5], ["V", "1b", 0.5, 0.5, 0.5], ["S", "4e", 0.2888, 0.2888, 0.2888]], "relaxed_in": "r²SCAN+rVV10", "starting_structure": "a calculated one from the Materials Project"}, "ground_state": {"method": "r²SCAN+rVV10", "program": "dft", "energy_above_hull_meV_per_atom": 33, "band_gap_eV": 2.15, "magnetic_order": "none"}, "notes_on_the_results": {"notes": ["Spin–orbit coupling doesn't change the gap in r²SCAN on this structure, and so is taken not to change HSE06's.", "The remaining notes are on the crystal's structure and ground state.", "Another structure of this formula, one from the Materials Project in space group Pmn2_1, lies 8 meV per atom below the crystal."]}, "run_times": {"this_property": ["HSE06 single point with band energies (8 atoms, 54 k-points, bands at 2 k-points): 9 s on 16 vCPUs (AMD EPYC).", "r²SCAN single point, 2 runs (8 atoms): 6 s (54 k-points) and 6 s (256 k-points) on 4 vCPUs (AMD EPYC).", "r²SCAN single point with band energies, 2 runs (8 atoms, 54 k-points): 5 s (bands at 6 k-points) and 6 s (bands at 19 k-points) on 4 vCPUs (AMD EPYC).", "r²SCAN+SOC single point with band energies (8 atoms, 54 k-points, with a search for the band edges over many further k-points): 10 s on 16 vCPUs (AMD EPYC).", "Together these used 6.6 vCPU-minutes.", "Of these, the runs added for a study of the band edges with spin–orbit coupling (methods run: r²SCAN, r²SCAN+SOC) used 4.2 vCPU-minutes.", "A calculation may also rest on runs that weren't added for it."]}}